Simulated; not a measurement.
{"formula": "Sr2Ag4In3Sn", "space_group": "P-4m2", "property": "Mössbauer parameters", "of": {"nucleus": "119Sn"}, "method": {"name": "r²SCAN", "program": "dft", "known_error": "In our tests its isomer shifts missed 27 measured ones by 0.12 mm/s on average, and its splittings were typically a quarter off, and too large for tin(II)."}, "notes": ["The parameters are for atoms at rest. Velocities are for the γ ray of 23.87 keV. The splitting has the sign of eQVzz, for the excited level's tabulated quadrupole moment Q of −132 mb (Stone, IAEA, INDC(NDS)-0833, 2021).", "The isomer shift is against CaSnO₃ or SnO₂, from the density at the nucleus by a straight line that is fitted to the measured shifts of 27 sites. How well it ranks similar crystals hasn't been tested.", "Spin–orbit coupling is left out, which can move the gradients at and beside In and Sn. In our tests it moved some heavy elements' by next to nothing, and Bi's in Bi₂Se₃ by over half."], "structure": {"cell": {"a": 4.715, "c": 11.492}, "sites": [["Sr", "2g", 0, 0.5, 0.2452], ["Ag", "1a", 0, 0, 0], ["Ag", "1b", 0.5, 0.5, 0], ["Ag", "2g", 0, 0.5, 0.6384], ["In", "1c", 0.5, 0.5, 0.5], ["In", "2g", 0, 0.5, 0.8755], ["Sn", "1d", 0, 0, 0.5]], "relaxed_in": "r²SCAN", "starting_structure": "a calculated one from the Alexandria database"}, "values": {"sites": {"Sn": {"isomer_shift_mm_per_s": 2.11, "quadrupole_splitting_mm_per_s": 0.9, "Vzz_1e21_V_per_m2": -10.8, "asymmetry": 0, "Vzz_axis": "along c"}}}, "ground_state": {"method": "r²SCAN", "program": "dft", "energy_above_hull_meV_per_atom": 53, "magnetic_order": "none"}, "notes_on_the_results": {"notes": ["By Löwdin's projections, Sn's valence shell holds 1.46 s and 2.91 p electrons, of which the p orbital along the axis of Vzz holds 1.11 electrons, and the two across it 0.90 each on average. These counts move charge from anions to cations, so they compare only between sites with like neighbours, and to about 0.03 electron. In our tests such counts followed large changes of a gradient, but not always those of about 10%. In a few test crystals an s electron was worth about +3.6 mm/s of shift, and a p electron −0.4."]}, "run_times": {"this_property": ["r²SCAN single point with electric field gradients, 2 runs (10 atoms): 17 s (726 k-points) and 28 s (1,440 k-points) on 16 vCPUs (AMD EPYC).", "r²SCAN single point (10 atoms, 384 k-points): 30 s on 4 vCPUs (AMD EPYC).", "Together these used 14 vCPU-minutes."]}}